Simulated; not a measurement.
{"formula": "LiOH", "space_group": "P4/nmm", "property": "relaxed structure and ground state", "method": {"name": "MS2", "program": "VASP 6.6.1", "in_general": "The crystal is relaxed with density functional theory in VASP, a plane-wave PAW code, using MS2, a meta-GGA functional, with spin. DFT starts from a learned potential's guess (PET-MAD or PET-OMat) where that lies near the starting structure, and from the starting structure too where the guess goes far. A few collinear magnetic orders are tried wherever a moment survives, and the relaxation keeps the starting symmetry unless such an order lowers it. All this is at 0 K, for perfectly ordered crystals, without zero-point energy, spin–orbit coupling, a Hubbard U or long-range dispersion forces. VASP gives the energies, forces and stresses, and our own optimiser moves the atoms and the cell, with the stress corrected for the finite cutoff. In our tests, runs on one structure settled in states up to 0.17 eV per atom apart, and volumes were up to 8% too small."}, "structure": {"origin_choice": 2, "cell": {"a": 3.514, "c": 4.336}, "sites": [["Li", "2a", 0.75, 0.25, 0], ["O", "2c", 0.25, 0.25, 0.1939], ["H", "2c", 0.25, 0.25, 0.4155]], "relaxed_in": "MS2", "starting_structure": "a measured one from the Crystallography Open Database", "before_relaxation": {"space_group": "P4/nmm", "origin_choice": 2, "cell": {"a": 3.546, "c": 4.334}, "sites": [["Li", "2a", 0.75, 0.25, 0], ["O", "2c", 0.25, 0.25, 0.1941], ["H", "2c", 0.25, 0.25, 0.4072]]}}, "values": {"volume_Å3_per_atom": 8.92, "density_g_per_cm3": 1.49, "formation_energy_eV_per_atom": -1.554, "band_gap_eV": 4.55, "least_direct_gap_eV": 4.55, "magnetic_order": "none"}, "measured": ["Measured at an unlisted temperature: a = 3.546 Å and c = 4.334 Å (Wyckoff, Crystal Structures, volume 1, 1963; COD 9008958). The relaxed volume is 1.8% smaller. In the measured cell, the relaxed fractional coordinates put every atom within 0.04 Å of its measured place."], "notes_on_the_results": {"notes": ["Relaxed LiOH: space group P4/nmm, 6 atoms in the primitive cell, 8.92 Å³ per atom, 1.49 g/cm³", "Neighbours: Li has 4 O at 1.95 Å [LiO₄, with angles of 101 and 129°]. O has 1 H at 0.96 Å and 4 Li at 1.95 Å. H has 1 O at 0.96 Å, and faces 4 O at 3.01 Å (O–H···O 124°, beyond van der Waals contact). The shortest Li–Li distance is 2.48 Å.", "The strongest bonds, judged by their lengths, form layers, and the shortest contact between those is H–H at 2.59 Å. Between atoms other than H it is O–O at 3.64 Å.", "Formation energy: −1.554 eV per atom, from bcc Li (space group Im-3m), O₂ molecules and H₂ molecules.", "Magnetism: no moments survive from a start with parallel spins.", "Band gap (MS2): 4.55 eV, direct, at Γ."]}, "run_times": {"this_calculation": ["VASP, MS2 single point (6 atoms, 96 k-points, spin-polarised, light settings): 28 s on 4 vCPUs (Intel Xeon).", "The learned potential PET-OMat, finite-difference Hessian to precondition DFT's relaxation, 2 runs (6 atoms): 11 to 13 s each on 4 vCPUs (AMD EPYC).", "VASP, MS2 relaxation, 2 runs (6 atoms): 2.1 min (360 k-points, 3 steps) and 2.9 min (96 k-points, 6 steps) on 4 vCPUs (AMD EPYC).", "VASP, MS2 single point with band energies (6 atoms, 192 k-points, bands at 126 k-points): 2.1 min on 4 vCPUs (AMD EPYC).", "Together these used 32 vCPU-minutes."]}}